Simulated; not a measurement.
{"formula": "Ag2Ni3F8", "space_group": "C2/m", "property": "electronic permittivity and Born charges", "method": {"name": "HSE06 perturbation theory, with the ions held, on the structure from r²SCAN+U (U = 2.4 eV on Ni), in its magnetic order", "program": "dft", "known_error": "In our tests of HSE06 on 15 magnetic insulators, beside four in which it gave no value or didn't finish, the electronic permittivity was typically 6% from the measured one, and no crystal's mean error was much over 10%, except in two compounds of Eu, whose values were 20 and 51% too high."}, "notes": ["The indices and the reflectance, at normal incidence, hold well below the gap and above the vibrations, and the polarisability is by Clausius and Mossotti's relation. A single permittivity is a mean over directions, and the single index and the reflectance follow from the mean electronic permittivity. The principal indices are listed lowest first, and the birefringence is their spread.", "Tensors have x along a and y in the plane of a and b, and a Born tensor is that of the atom at its site's listed position, with a row for each direction of the field. An element's sites are numbered in the structure's order.", "The structure's stability wasn't tested in HSE06.", "The remaining notes are on the crystal's structure and ground state.", "In our tests on five chlorides and bromides, the gap in r²SCAN with a U was up to 1.5 eV too narrow. We have tested no fluoride, whose gap may be several eV too narrow.", "r²SCAN+U can choose the wrong magnetic order, or give one to a crystal that really has none."], "caution": "The crystal's structure or ground state is in some doubt; see the notes after the results.", "values": {"electronic_permittivity": 2.43, "refractive_index": 1.56, "principal_refractive_indices": [1.551, 1.561, 1.564], "birefringence": 0.013, "reflectance_below_the_gap": 0.048, "electronic_polarisability_Å3_per_formula_unit": 13.6, "electronic_permittivity_tensor": [[2.41, 0, 0], [0, 2.45, 0], [0, 0, 2.44]], "born_charges_e": [{"site": "Ag", "mean": 1.36, "tensor": [[1.62, 0, -0.07], [0, 1.21, 0], [-0.1, 0, 1.24]]}, {"site": "Ni1", "mean": 2.08, "tensor": [[1.98, 0, 0.46], [0, 1.98, 0], [0.38, 0, 2.27]]}, {"site": "Ni2", "mean": 2.06, "tensor": [[1.68, 0, -0.09], [0, 2.35, 0], [0, 0, 2.14]]}, {"site": "F1", "mean": -1.11, "tensor": [[-0.9, 0, 0.07], [0, -1.12, 0], [0.03, 0, -1.32]]}, {"site": "F2", "mean": -1.09, "tensor": [[-1.23, 0, -0.27], [0, -1.27, 0], [-0.3, 0, -0.78]]}, {"site": "F3", "mean": -1.12, "tensor": [[-1.08, -0.19, 0.07], [-0.19, -1.08, 0], [0.09, 0.01, -1.21]]}]}, "structure": {"cell": {"a": 11.56, "b": 6.119, "c": 5.25, "beta": 71.99}, "sites": [["Ag", "4i", 0.2733, 0, 0.1621], ["Ni", "2a", 0, 0, 0], ["Ni", "4h", 0, 0.2567, 0.5], ["F", "4i", 0.0946, 0, 0.5998], ["F", "4i", 0.3985, 0, 0.4399], ["F", "8j", 0.0989, 0.2242, 0.1148]], "relaxed_in": "r²SCAN+U (U = 2.4 eV on Ni)", "starting_structure": "a calculated one from the Alexandria database"}, "ground_state": {"method": "r²SCAN+U", "program": "dft", "energy_above_hull_meV_per_atom": 44, "magnetic_order": "ferromagnetic", "kind_of_order_is_decided_in_this_method": false}, "notes_on_the_results": {"notes": ["The remaining notes are on the crystal's structure and ground state.", "The crystal's relaxation moved far from the starting structure.", "The magnetic order is undecided, since the lowest states are too close to rank with confidence.", "The gap depends on the order: in r²SCAN+U and on the same k-points, another state, with opposed spins and no net moment, has a gap that is 0.11 eV wider."]}, "run_times": {"this_property": ["HSE06 single point (13 atoms, 30 k-points, spin-polarised): 34 s on 16 vCPUs (Intel Xeon).", "HSE06 DFPT permittivity and Born charges with their ground state (13 atoms, 30 k-points, further k-points of its own for the field's response, spin-polarised): 15 min on 16 vCPUs (Intel Xeon).", "Together these used 4.3 vCPU-hours."]}}